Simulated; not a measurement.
{"formula": "Y4MgAuZn2", "space_group": "R-3m", "property": "relaxed structure and formation energy", "method": {"name": "r²SCAN", "program": "our DFT code", "known_error": "On alloys and other crystals with few anions or none in our tests, it missed measured formation enthalpies by 0.05 eV per atom and volumes by 1.5% on average."}, "notes": ["A learned potential took the relaxation's first steps, and DFT finished it. No distortion of lower symmetry was looked for, except any that an order of spins or orbitals brings, so the crystal may be unstable against one.", "The values with spin–orbit coupling rest on a further run, with no atom moved. All the others leave it out. In our tests on six compounds, our DFT code and VASP differed by 0.01 eV per atom on average in the coupling's effect on the formation energy.", "The hull is built from a list of measured and predicted phases of these elements, in the same method. Most of those were relaxed by a learned potential and then loosely by DFT, which in a few left the potential's cell as it was.", "In our tests the cohesive energies of 22 transition metals missed by 0.4 eV per atom on average, and a compound carries its elements' errors in proportion.", "The states at the Fermi level are averaged over about 0.1 eV.", "A label such as Y1 counts that element's sites, in the structure's order.", "Our list of phases has no other structure of this formula, so none was compared."], "structure": {"cell": {"a": 5.124, "c": 25.125}, "sites": [["Y", "6c", 0, 0, 0.1298], ["Y", "6c", 0, 0, 0.3816], ["Mg", "3a", 0, 0, 0], ["Au", "3b", 0, 0, 0.5], ["Zn", "6c", 0, 0, 0.2605]], "relaxed_in": "r²SCAN", "before_relaxation": {"source": "a calculated one from the Alexandria database", "space_group": "R-3m", "cell": {"a": 5.141, "c": 25.237}, "sites": [["Y", "6c", 0, 0, 0.1288], ["Y", "6c", 0, 0, 0.3804], ["Mg", "3a", 0, 0, 0], ["Au", "3b", 0, 0, 0.5], ["Zn", "6c", 0, 0, 0.2595]]}}, "values": {"formation_energy_eV_per_atom": -0.455, "energy_above_hull_meV_per_atom": 26, "cohesive_energy_eV_per_atom": 3.52, "band_gap_eV": 0.0, "states_at_fermi_level_per_eV_per_atom": 0.67, "unenhanced_sommerfeld_coefficient_mJ_per_K2_per_mol_of_atoms": 1.58, "density_g_per_cm3": 6.17, "volume_Å3_per_atom": 23.8, "magnetic_order": "none", "formation_energy_with_spin_orbit_eV_per_atom": -0.466, "band_gap_with_spin_orbit_eV": 0.0, "states_at_fermi_level_with_spin_orbit_per_eV_per_atom": 0.67, "dimensions_of_bonding": 3, "is_polar": false, "nearest_neighbours_Å": {"Y–Au": 2.97, "Y–Zn": 3.02, "Y–Mg": 3.2}, "neighbours": {"Y1": "3 Au at 3.10 Å, 1 Mg at 3.26 Å, 4 Zn (1 at 3.28 and 3 at 3.29 Å) and 6 Y (3 at 3.49 and 3 at 3.60 Å)", "Y2": "1 Au at 2.97 Å, 4 Zn (3 at 3.02 and 1 at 3.04 Å), 3 Mg at 3.20 Å and 3 Y at 3.60 Å", "Mg": "8 Y (6 at 3.20 and 2 at 3.26 Å) and 6 Zn at 3.48 Å", "Au": "8 Y (2 at 2.97 and 6 at 3.10 Å) [cube]", "Zn": "8 Y at 3.02 to 3.29 Å and 3 Mg at 3.48 Å"}, "shortest_distances_of_other_pairs_Å": {"Au–Zn": 3.78}, "lowest_mixture_of_other_formulas": [{"formula": "Y2Au", "space_group": "Pnma", "share_of_atoms": 0.375, "formation_energy_eV_per_atom": -0.709, "structure_is_from": "the Materials Project"}, {"formula": "YMgZn", "space_group": "P-62m", "share_of_atoms": 0.375, "formation_energy_eV_per_atom": -0.317, "structure_is_from": "the Materials Project"}, {"formula": "YZn", "space_group": "Pm-3m", "share_of_atoms": 0.25, "formation_energy_eV_per_atom": -0.385, "structure_is_from": "the Materials Project"}], "energy_above_that_mixture_meV_per_atom": 26}, "notes_on_the_results": {"notes": ["The formation energy is relative to hcp Y (ferromagnetic in r²SCAN, unlike the real metal; the moments lower it by about 40 meV per atom), hcp Mg, fcc Au and hcp Zn.", "No lower state came from starting with parallel or opposed spins."]}, "run_times": {"relaxation_and_ground_state": ["The learned potential PET-MAD, first guess at the structure, which DFT may not use (8 atoms): 10 s on 4 vCPUs (Intel Xeon).", "Our DFT code, r²SCAN single point, 9 runs (8 atoms): from 6 s (196 k-points, light settings) to 78 s (196 k-points, spin-polarised, light settings) on 4 vCPUs, summing to 4.4 min.", "Our DFT code, r²SCAN single point, 2 runs (16 atoms, 98 k-points, spin-polarised, light settings): 15 to 16 s each on 16 vCPUs.", "Our DFT code, r²SCAN relaxation (8 atoms, 242 k-points, 5 steps): 12 s on 16 vCPUs (AMD EPYC).", "Our DFT code, r²SCAN single point with band energies (8 atoms, 256 k-points, bands at 150 k-points): 8 s on 16 vCPUs (Intel Xeon).", "Our DFT code, r²SCAN single point with density of states (8 atoms, 108 k-points, 864-point k-mesh for the density of states): 10 s on 4 vCPUs (AMD EPYC).", "Our DFT code, r²SCAN+SOC single point with density of states (8 atoms, 108 k-points, 864-point k-mesh for the density of states): 29 s on 16 vCPUs (AMD EPYC).", "Together these used 40 vCPU-minutes."]}}